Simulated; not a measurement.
{"formula": "MnTi2S6", "space_group": "P-3m1", "property": "refractive index and optical absorption", "method": {"name": "r²SCAN+rVV10 by independent particles, moved to HSE06's gap, without excitons, local fields, phonons or spin–orbit coupling", "program": "dft", "known_error": "We have no test on magnets, and in our tests on 54 other crystals with direct gaps over 1.2 eV, it missed the refractive index measured below the gap by 3% on average."}, "notes": ["In a magnet one shift for all transitions is crude, and those within an ion's own shell, which colour many such crystals, are missing. Local fields would lower the index and the absorption most for light polarised perpendicular to its layers. In our tests on four layered semiconductors, that index less the one within the layers was 0.2 to 0.6 too high, so a large birefringence may be half the real one, and a small one many times too small or of the wrong sign.", "HSE06 can hold up moments and open a false gap in a compound that is really a metal, as many with one d electron or a mixed valence are.", "The onsets share the error of HSE06's gap. In our tests on 44 magnetic insulators of 3d metals, HSE06 missed the measured gap, mostly an edge of absorption, by 0.7 eV on average, and was usually too wide.", "The remaining notes are on the crystal's structure and ground state.", "r²SCAN+rVV10 can choose the wrong magnetic order, or give one to a crystal that really has none."], "caution": "The crystal's structure or ground state is in some doubt; see the notes after the results.", "structure": {"cell": {"a": 3.395, "c": 17.052}, "sites": [["Mn", "1a", 0, 0, 0], ["Ti", "2c", 0, 0, 0.3312], ["S", "2d", "1/3", "2/3", 0.0756], ["S", "2d", "1/3", "2/3", 0.414], ["S", "2d", "1/3", "2/3", 0.7516]], "relaxed_in": "r²SCAN+rVV10", "starting_structure": "a calculated one, made by putting other elements into a structure from the Materials Project or the Crystallography Open Database and relaxing it with the learned potential PET-OMat"}, "values": {"refractive_index_at_long_wavelengths": 3.79, "electronic_permittivity": 14.3, "refractive_index_at_589_nm": 4.67, "refractive_index_at_589_nm_by_polarisation": {"across c": 5.09, "along c": 3.69}, "birefringence_at_long_wavelengths": 0.855, "birefringence_at_589_nm": 1.406, "abbe_number": null, "onset_of_direct_absorption_at_1_per_μm_eV": 1.1, "onset_above_band_gap_eV": 0.52, "onset_of_direct_absorption_at_10_per_μm_eV": 1.35, "direct_absorption_at_589_nm_per_μm": 35, "efficiency_of_an_ideal_solar_cell_0.5_μm_thick_by_direct_absorption_percent": 12.2}, "ground_state": {"method": "r²SCAN+rVV10", "program": "dft", "energy_above_hull_meV_per_atom": 1, "magnetic_order": "ferromagnetic", "kind_of_order_is_decided_in_this_method": false}, "notes_on_the_results": {"notes": ["Every transition is moved up by 0.49 eV, which makes the least direct gap 1.10 eV, as in HSE06. The band gap in HSE06 is 0.58 eV, and without phonons nothing is absorbed between the two.", "The transition across r²SCAN+rVV10's least direct gap, at Γ, is allowed: its Kane energy 2|p|²/m is 3.86 eV, as a mean over polarisations (5.8 across c and 0.00 along c). Several states lie at each end, and the Kane energy is summed over those at one end. Another strong transition lies only 0.09 eV higher, and isn't counted.", "Some polarisation reaches 1 per μm at 1.10 eV, and at 1.33 eV all of them do, a spread of 0.23 eV. By axis, it is first reached at 1.10 eV across c and 1.33 eV along c.", "Up to 8 eV, the mean ε₂, smoothed, has peaks of 21 at 2.3 eV and 9.8 at 5.0 eV.", "Light of 589 nm lies above the direct gap, so the index there is the real part of a complex one, which we haven't tested and which can change fast with the wavelength. The mean index doesn't rise from 656 nm to 486, where it is 4.50 and 3.33, so it has no Abbe number.", "Sunlight (AM1.5G) offers 63.5 mA/cm² above the band gap of 0.58 eV, of which a film 500 nm thick on a mirror, with no reflection at its front, absorbs 44.2 by direct transitions. With only the radiative loss of a perfect absorber with that gap, a film's efficiency would be 12.2%. With so indirect a gap a real film also absorbs with a phonon's help, as silicon does, and could be far more efficient.", "The remaining notes are on the crystal's structure and ground state.", "The magnetic order is undecided, since the lowest states are too close to rank with confidence.", "Calculated moments can open a gap as narrow as this crystal's in one that is really a metal, as r²SCAN's do in TaSe₂, though a real gap may also be wider."]}, "run_times": {"this_property": ["HSE06 single point with band energies (9 atoms, 36 k-points, bands at 3 k-points, spin-polarised): 12 s on 16 vCPUs (AMD EPYC).", "PBEsol+U single point, 6 runs (9 atoms, 25 k-points, spin-polarised): 4 to 8 s each on 4 vCPUs, summing to 31 s.", "PBEsol+U search for the lowest filling of the orbitals (9 atoms, 25 k-points, spin-polarised, light settings): 4 s on 4 vCPUs (Intel Xeon Platinum 8488C).", "HSE06 single point with band energies (9 atoms, 36 k-points, bands at 3 k-points, spin-polarised): 41 s on 16 vCPUs (Intel Xeon).", "r²SCAN+rVV10 single point with independent-particle optics, 2 runs (9 atoms, 288 k-points, spin-polarised): 39 s (1 k-point for the optics, 28 empty bands) and 9.8 min (49 empty bands) on 4 vCPUs (AMD EPYC).", "Together these used 58 vCPU-minutes."]}}